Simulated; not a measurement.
{"step": "SiCl3N(CH3)2* → SiCl2N(CH3)2* + Cl*", "face": "ZrSi₂(021)", "about": "Part of a network of reactions for the thermal atomic layer deposition of ZrSi2 on itself. The slab was cut from the crystal at rev-vdW-DF2's lattice (a = 3.698, b = 14.789, c = 3.674 Å), and is 8.9 Å thick, with its lowest 56% of atoms held and Si outermost. In rev-vdW-DF2 it had the lowest surface energy, by only 2.8%, of 36 endings of 9 low-index faces that aren't polar, each in its smallest cell, at chemical potentials midway between those of the film's equilibria with its two neighbouring solids. In rev-vdW-DF2's tests of this slab with Cl, CO and an adatom, a finer k-mesh than the energies' moved an energy of adsorption by up to 0.02 eV (1.3%), a wider cell (where the site was the same) by 0.03 eV (2.3%), and more held layers by 0.10 eV (7.1%), where the percentages are of those energies' mean size. By rev-vdW-DF2's static energies this ending would take up more Si even at the film's Si-poor limit, so a lone fragment here binds to a face that would probably be partly covered.", "method": "Plane-wave PAW DFT in our DFT code. rev-vdW-DF2 made the structures and vibrations, from starts that learned potentials proposed, and r²SCAN+rVV10, optB88-vdW and RPBE are single points on those structures. optB88-vdW is close kin to rev-vdW-DF2, so their agreement shows little, and RPBE has no dispersion, so it binds large fragments too weakly. A star marks what is adsorbed. Each fragment is alone in its cell on a clean face, where a film that grows is crowded and rough. Energies are electronic, with no zero-point energy unless they say so. The slab is Zr18Si36, with its lowest 30 atoms held, in a cell of 0.92 nm² by 27.5 Å, with a dipole correction. Its k-mesh is 2×2 shifted for structures and 3×3 for energies, which are extrapolated from a Gaussian smearing of 0.2 eV. Each energy had a search for lower electronic states. rev-vdW-DF2's also tested for a magnet, and the other methods have spin only where it found one. Wavenumbers are with the slab held still, so by the reduced mass the stretch of a bond to one of its atoms is too low, by up to about half where that atom is much the lighter. Reactants and products are each at their lowest found, and apart, from runs that aren't among those timed here. For a metal complex that any cycle doses, a whole silane, H2, O2, O3 and N2O, that is only among the forms in which it lands from the gas. Free molecules and solids were relaxed in rev-vdW-DF2 too, in cells and meshes of their own, and each method has one cutoff for them and the slab. Atoms count as bonded within 1.22 times the sum of their covalent radii plus 0.1 Å, and hollows of different stacking aren't told apart.", "search": "The learned potential PET-MAD began 18 scans and 40 guesses with the bonds half made, and refined the lowest, which it also tried at 24 other places. Another learned potential climbed from 32 copies of the lowest tops. DFT tried 4 of the lowest paths, and a lower one may exist. Moves between sites and conformers are taken to be faster than the step. One calculator jumped between all these structures, which is the likely cause of any warning on its trajectory's energy.", "known_errors": ["Against 15 barriers of small molecules on Ru, Rh, Ir and NiAl, derived from measurements (three are those of functionals that match molecular beams, one of them RPBE), the mean absolute error was 0.41 eV (46% of the mean size) in rev-vdW-DF2, 0.50 (55%) in r²SCAN+rVV10, 0.35 (39%) in optB88-vdW and 0.16 (18%) in RPBE. On average rev-vdW-DF2 put the 7 from the gas 0.56 eV (77%) too low, the 5 splittings on the surface 0.29 eV (31%) too low and the 3 recombinations 0.28 eV (22%) too high. In rev-vdW-DF2, 29 differences between them of over 0.2 eV (0.87 on average) were 58% off, and 86% had the right sign. So rev-vdW-DF2 missed our pass mark (0.2 eV and 25%, with differences under 50% off and 85% right in sign). RPBE met it. Trends between faces are barely tested. No measured case had a halogen, a precursor or a large ligand, or was on Mo or a silicide.", "A random 162 steps were searched again on PET-MAD alone, about three times as hard and from another seed. In rev-vdW-DF2 its top was over 0.1 eV lower (about 14% of a typical barrier) in 24, and that much higher in 11. Only 10 of the lower ones were converged saddles that lead to the products, and those were at most 0.5 eV lower.", "As a test of the program alone, VASP made r²SCAN+rVV10 single points on the same structures for 1099 steps of smaller fragments without spin. Its barriers differed from our DFT code's by a mean 0.004 eV (0.6% of their mean size), and by at most 0.03."], "outcome": "The top is a saddle that was converged on DFT's forces, with a negative curvature along its mode. DFT relaxations from its two sides gave the structures before and after it. Those could stop at 0.05 eV/Å, so either may be a shelf and no true minimum.", "top_above_the_reactants_eV": {"rev-vdW-DF2": 0.44, "r²SCAN+rVV10": 0.51, "optB88-vdW": 0.5, "RPBE": 0.87, "range": "0.43 eV, 74% of their mean size (0.07 eV without RPBE)"}, "top_above_the_free_molecule_eV": {"rev-vdW-DF2": -0.24, "r²SCAN+rVV10": -0.18, "optB88-vdW": -0.32, "RPBE": 1.2, "range": "1.52 eV, 313% of their mean size (0.14 eV without RPBE)", "signs": "differ, but only by RPBE's"}, "reaction_energy_eV": {"rev-vdW-DF2": -1.41, "r²SCAN+rVV10": -1.51, "optB88-vdW": -1.33, "RPBE": -1.0, "range": "0.51 eV, 39% of their mean size (0.18 eV without RPBE)", "signs": "agree"}, "rates": {"about": "By transition-state theory, at kT/h over the highest in free energy of the top and the two sides, with no tunnelling, diffusion or count of equivalent paths. Where two fragments meet, a constant is per site, and is to be multiplied by both coverages. The adsorbate's atoms vibrate harmonically on a rigid slab, with imaginary modes and those under 50 cm⁻¹ raised to that, which understates the entropy of what is loosely bound.", "°C": [200, 300, 400], "forward": {"rev-vdW-DF2_zero_point_change_to_the_top_eV": -0.04, "rev-vdW-DF2_prefactor_over_the_top_at_300_°C_per_s": "1.5e+12", "log10_rate_constant_per_s": {"rev-vdW-DF2": [7.9, 8.6, 9.2], "r²SCAN+rVV10": [7.1, 8.0, 8.7], "optB88-vdW": [7.3, 8.1, 8.8], "RPBE": [3.3, 4.9, 6.0], "range": [4.6, 3.7, 3.2], "range_without_RPBE": [0.8, 0.6, 0.5]}}, "backward": {"rev-vdW-DF2_zero_point_change_to_the_top_eV": -0.02, "rev-vdW-DF2_prefactor_over_the_top_at_300_°C_per_s": "2.4e+12", "log10_rate_constant_per_s": {"rev-vdW-DF2": [-7.2, -3.8, -1.4], "r²SCAN+rVV10": [-9.0, -5.3, -2.7], "optB88-vdW": [-6.9, -3.6, -1.2], "RPBE": [-7.4, -3.9, -1.5], "range": [2.1, 1.7, 1.5], "range_without_RPBE": [2.1, 1.7, 1.5]}}, "from_the_gas": {"about": "Of an ideal gas that is trapped at every collision, and then either leaves or takes this step, on 15 sites a nm².", "collisions_per_site_and_s_at_10_Pa": [6000.0, 5500.0, 5100.0], "log10_chance_per_collision": {"rev-vdW-DF2": [-3.1, -3.4, -3.5], "r²SCAN+rVV10": [-3.7, -3.9, -4.0], "optB88-vdW": [-2.2, -2.7, -3.0], "RPBE": [-18.4, -16.0, -14.3], "range": [16.2, 13.3, 11.3], "range_without_RPBE": [1.5, 1.2, 1.0]}}}, "in_rev-vdW-DF2": {"apart": {"SiCl3N(CH3)2*": "no bond to the slab", "SiCl2N(CH3)2*": "Si to 1 Si; Cl to 1 Zr", "Cl*": "Cl to 1 Si and 1 Zr"}, "along_the_path": {"before": {"eV_against_the_top_on_the_structures_mesh": -0.36, "parting_Si10–Cl11_Å": 2.06, "bonded": "no bond to the slab"}, "top": {"eV_against_the_top_on_the_structures_mesh": 0.0, "parting_Si10–Cl11_Å": 2.17, "bonded": "Cl to 1 Zr (×2)"}, "after": {"eV_against_the_top_on_the_structures_mesh": -1.59, "parting_Si10–Cl11_Å": 4.01, "bonded": "Si to 1 Si; Cl to 1 Si and 1 Zr; Cl to 1 Zr"}}, "at_the_top": {"bonds_to_the_slab_Å": {"Cl11–Zr(s)": [2.9], "Cl13–Zr(s)": [3.1]}, "own_bonds_Å": {"C1–N5": 1.47, "N5–C6": 1.44, "N5–Si10": 1.71, "Si10–Cl11": 2.17, "Si10–Cl12": 2.1, "Si10–Cl13": 2.12}, "bader_charge_e": -0.24, "bader_charges_e": {"C1": 0.33, "N5": -1.45, "C6": 0.36, "Si10": 2.68, "Cl11": -0.74, "Cl12": -0.73, "Cl13": -0.74}, "work_function_eV": {"clean": 4.95, "with_it": 4.64}, "d_band_centre_of_the_bonded_atoms_when_clean_eV": 1.29, "largest_move_of_a_slab_atom_Å": 0.12, "wavenumbers_cm-1": "83i 32 46 51 68 82 97 123 136 165 179 191 214 241 281 288 331 399 447 492 688 965 1053 1062 1109 1159 1268 1367 1391 1413 1426 1431 1456 2714 2894 2931 2961 3020 3027", "structure_Å": "C1 0.00 0.00 3.52; H2 -0.77 0.20 4.28; H3 -0.05 0.80 2.76; H4 0.98 0.03 4.00; N5 -0.24 -1.31 2.92; C6 -1.55 -1.45 2.32; H7 -1.71 -0.70 1.51; H8 -2.33 -1.26 3.08; H9 -1.70 -2.45 1.90; Si10 1.11 -2.25 2.45; Cl11 2.86 -1.24 1.66; Cl12 2.04 -2.68 4.28; Cl13 0.69 -4.23 1.85; Zr(s) 3.19 -1.51 -1.21; Zr(s) 1.13 -4.57 -1.21"}}, "notes": ["SiCl3N(CH3)2* is taken as it lands from the gas, with no full bond from its Si to the slab. A form with one may be much lower, and may be the one in which it lands on another face.", "In RPBE the reactant lies above the free molecule at this structure, so that method's rates here mean little."], "run_times": ["a search for a fragment's poses with the learned potential PET-MAD (67 atoms): 484 s on 16 vCPUs (AMD EPYC).", "a search for a step's saddles with the learned potential PET-MAD, 2 runs (67 atoms): 330 to 1,030 s each on 16 vCPUs (AMD EPYC, Intel Xeon).", "rev-vdW-DF2 search for a saddle and its ends in our DFT code, with the learned potential PET-MAD choosing the steps, 3 runs (67 atoms): 322 to 530 s each on 16 vCPUs (AMD EPYC).", "rev-vdW-DF2 relaxation of a slab in our DFT code (54 atoms): 18 s on 16 vCPUs (AMD EPYC).", "rev-vdW-DF2 single point on a slab in our DFT code, with a search for lower electronic states, 3 runs (54 to 67 atoms): 10 to 330 s each on 16 vCPUs (AMD EPYC, Intel Xeon).", "r²SCAN+rVV10 single point on a slab in our DFT code, with a search for lower electronic states, 2 runs (54 to 67 atoms): 143 to 227 s each on 16 vCPUs (Intel Xeon).", "optB88-vdW single point on a slab in our DFT code, with a search for lower electronic states, 2 runs (54 to 67 atoms): 51 to 75 s each on 16 vCPUs (Intel Xeon).", "RPBE single point on a slab in our DFT code, with a search for lower electronic states, 2 runs (54 to 67 atoms): 27 to 42 s each on 16 vCPUs (Intel Xeon).", "searches for saddles and their ends with a learned potential, and not DFT (67 atoms): 34 s on one shared H100.", "rev-vdW-DF2 force constants of an adsorbate by finite differences in our DFT code, 3 runs (67 atoms): 242 to 1,194 s each on 16 vCPUs (AMD EPYC, Intel Xeon)."]}